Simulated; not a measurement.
{"formula": "NaTlTcCl6", "space_group": "P-31c", "property": "altermagnetism and spin splitting", "method": {"name": "r²SCAN+rVV10", "program": "dft", "known_error": "Its classing of a given order agreed with a second analysis for all 137 antiferromagnets in our tests, so it is as sure as the calculated order and structure."}, "notes": ["These values belong to the calculated collinear order, which may well not be the real one, and another order would have others.", "The values leave out spin–orbit coupling.", "The remaining notes are on the crystal's structure and ground state.", "Without a U, the gap in r²SCAN+rVV10 of a compound with moments on an open d shell can be several times too narrow.", "r²SCAN+rVV10 can choose the wrong magnetic order, or give one to a crystal that really has none."], "values": {"is_altermagnet": false, "largest_spin_moment_within_a_sphere_μB": 2.06}, "structure": {"cell": {"a": 6.816, "c": 12.665}, "sites": [["Na", "2c", "1/3", "2/3", 0.25], ["Tl", "2b", 0, 0, 0], ["Tc", "2d", "2/3", "1/3", 0.25], ["Cl", "12i", 0.0437, 0.393, 0.6412]], "relaxed_in": "r²SCAN+rVV10", "starting_structure": "a calculated one from the Alexandria database"}, "ground_state": {"method": "r²SCAN+rVV10", "program": "dft", "energy_above_hull_meV_per_atom": 63, "magnetic_order": "antiferromagnetic"}, "notes_on_the_results": {"notes": ["In the calculated order, spins are opposed in 2/3 of the Tc–Tc pairs at 6.82 Å and in 1/3 at 7.46 Å. The real crystal's pattern can be another.", "It isn't an altermagnet, since a translation takes one spin's atoms to the other's, which makes the two spins' bands the same at every k-point. None of the orders that were searched is one."]}}